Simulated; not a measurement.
{"material": "amorphous Zn₃₂Al₃₁In₂₈Sn₉ oxide", "nominal_atomic_percent": {"Al": 13.0, "In": 11.74, "O": 58.07, "Sn": 3.77, "Zn": 13.42}, "how_its_cells_were_made": "The learned potential PET-MAD-S 1.6 cooled 6 melts of about 99 atoms (starting temperature 3100 to 3700 K) at 69 to 81 K/ps, with its pressure corrected to DFT's, to 45% of their starting temperature, and then to 300 K in a few ps. VASP, in r²SCAN+rVV10 without spin, then relaxed each glass's atoms and volume at 0 K. Springs kept the hot anions from pairing. So fast a quench leaves more disorder than a real glass has, and the composition may really crystallise or unmix.", "cell": "Number 4 of 6. One cell's values scatter about the glass's.", "atoms_in_the_cell": {"Al": 13, "In": 11, "O": 57, "Sn": 4, "Zn": 13}, "structure": {"method": "A learned potential's quench, last relaxed in r²SCAN+rVV10 by our DFT code.", "cubic_cell_side_angstrom": 10.624, "positions_angstrom": {"Al": [[7.83, 0.88, 1.01], [7.18, 6.32, 5.77], [4.56, 5.82, 7.34], [3.61, 2.78, 3.31], [3.68, 8.72, 8.31], [2.68, 3.39, 6.49], [2.95, 10.02, 3.59], [1.71, 0.56, 7.33], [6.33, 6.65, 2.83], [7.83, 2.11, 6.34], [9.01, 6.77, 10.24], [1.3, 1.85, 4.57], [6.98, 1.91, 9.37]], "In": [[0.54, 0.57, 1.79], [4.44, 0.52, 0.62], [9.36, 7.52, 7.16], [1.43, 5.76, 8.41], [1.14, 7.83, 5.09], [0.51, 8.89, 9.31], [10.1, 4.62, 5.98], [6.12, 0.56, 3.6], [6.21, 5.76, 10.52], [4.68, 0.92, 6.62], [6.82, 9.14, 9.01]], "O": [[0.41, 6.82, 3.4], [7.17, 5.17, 2.16], [7.81, 10.12, 4.22], [4.92, 5.25, 8.97], [6.45, 10.49, 1.5], [7.33, 7.9, 6.67], [7.79, 0.4, 9.77], [1.06, 9.49, 0.54], [7.36, 7.43, 10.05], [1.14, 9.54, 3.15], [5.31, 1.68, 9.64], [7.54, 2.6, 0.33], [6.19, 10.34, 7.44], [6.29, 1.87, 5.49], [10.34, 6.86, 9.1], [10.18, 8.88, 5.8], [3.52, 2.58, 5.11], [0.14, 2.33, 0.37], [9.04, 8.98, 8.69], [4.48, 7.6, 7.19], [3.7, 9.74, 1.98], [8.72, 3.21, 5.38], [5.03, 4.09, 0.58], [5.12, 6.73, 1.55], [8.74, 0.63, 6.52], [4.37, 2.9, 7.45], [9.21, 10.58, 1.51], [3.2, 10.27, 7.57], [8.61, 5.92, 4.68], [2.97, 8.36, 4.44], [2.96, 1.91, 10.61], [5.03, 4.07, 3.51], [8.4, 5.63, 7.08], [5.84, 5.25, 6.3], [8.4, 5.08, 10.26], [7.55, 2.01, 2.71], [4.68, 9.07, 9.78], [10.42, 1.42, 3.68], [1.99, 2.24, 7.68], [2.39, 1.27, 3.21], [4.5, 10.36, 4.7], [2.6, 3.94, 2.43], [7.81, 7.54, 2.46], [4.85, 1.84, 2.36], [0.53, 6.39, 6.48], [0.51, 0.22, 8.56], [2.96, 5.09, 7.0], [2.25, 4.32, 9.79], [1.16, 3.43, 5.38], [9.95, 7.05, 1.08], [2.19, 7.84, 8.66], [9.8, 4.23, 2.39], [7.62, 2.72, 8.0], [2.53, 6.96, 1.1], [10.53, 4.1, 8.14], [1.33, 0.47, 5.65], [6.0, 7.06, 4.46]], "Sn": [[9.21, 6.08, 2.8], [1.03, 7.96, 1.85], [4.02, 3.3, 9.45], [6.23, 3.38, 2.04]], "Zn": [[9.12, 2.83, 3.55], [1.8, 3.27, 0.89], [4.03, 8.21, 0.84], [3.55, 5.44, 1.8], [7.39, 9.68, 6.02], [9.89, 10.6, 5.0], [0.8, 2.65, 9.13], [8.16, 9.33, 2.49], [8.61, 4.36, 8.46], [9.29, 3.62, 0.63], [9.22, 0.27, 8.33], [5.41, 3.65, 5.4], [4.69, 8.21, 5.29]]}}, "density": {"method": "The volume that VASP's r²SCAN+rVV10 gave after the learned potential's quench.", "known_error": "It was 4% from the measured density (root mean square) in 45 oxide glasses and dense films.", "g_per_cm3": 5.33}, "thermal_conductivity": {"method": "Calculated by the harmonic theory of Allen and Feldman, in r²SCAN+rVV10 without spin, by our plane-wave PAW DFT code. That relaxed the cell's atoms again at its volume, to 0.003 eV/Å, and found its force constants by perturbation theory, at 500 eV and Γ. They were interpolated to 4×4×4 wavevectors, with the long-ranged forces of the Born charges. A mode's diffusivity sums its couplings to the others by the heat flux, and we gave that sum's delta function a Gaussian's standard deviation of 1.2 meV, which is four spacings of the lower half of the modes. The modes have Bose–Einstein statistics, and the structure is frozen at every temperature. Anharmonicity, the long free paths of sound waves, any electrons' heat and a film's interfaces are left out.", "known_error": "It usually reads low, and it failed its check on films. For about 55 bulk oxide glasses at room temperature, it gave a median 0.8 of the measured value, and 0.65 to 1.1 for eight in ten. About a quarter of those were measured as diffusivities, which we multiplied by our own heat capacities. For 19 oxide and nitride films the median was 0.8 too, but that range was 0.5 to 1.6, and it predicted the changes between one laboratory's films no better than assuming none. In–Zn and In–Ga–Zn oxides read 0.45 to 0.75, and no oxide of Hf or Zr could be checked. Other temperatures are nearly unchecked, and the cold values can be much lower still, as Si₃N₄'s was at 100 K.", "at_300_k_w_per_m_k": 0.751, "along_x_y_and_z_at_300_k_w_per_m_k": [0.729, 0.776, 0.746], "by_temperature_w_per_m_k": {"100 K": 0.403, "150 K": 0.538, "200 K": 0.634, "250 K": 0.702, "300 K": 0.751, "400 K": 0.811, "500 K": 0.844, "600 K": 0.864}}, "dielectric_response": {"method": "Perturbation theory in r²SCAN+rVV10 by our DFT code, on a shifted 2×2×2 mesh, with the ions' part from the harmonic modes at Γ. One soft mode can dominate that part in a cell.", "known_error": "These weren't themselves checked against measurements. In 356 oxide cells both constants were a median 2% above those of a method in VASP, whose static constant erred by about 25% against measured oxides. That one was 1.6 to 1.8 times too high for five of nine films with much La or Zr, and only 0.4 to 0.6 of the four highest measured constants, those of Nb₂O₅, SrTa₂O₆, LaLuO₃ and a bismuth borate.", "electronic_dielectric_constant": 3.74, "static_dielectric_constant": 13.7, "mean_born_charges_e": {"Al": 2.77, "In": 3.23, "O": -2.0, "Sn": 3.86, "Zn": 2.1}}, "run_times": ["r²SCAN+rVV10 relaxation, perturbation theory with a field and Allen–Feldman sums in our DFT code (98 atoms): 499 s on 16 vCPUs (AMD EPYC)."]}